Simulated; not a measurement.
{"material": "amorphous Al₀.₉Ga₀.₁O₁.₅ on InGaP₂", "family": "amorphous insulators on silicon, germanium and other cubic channels", "design": {"channel": "InGaP2", "host": "Al", "guest": "Ga", "share": 0.1, "nitrogen": 0}, "what": "one periodic stack of amorphous Al₀.₉Ga₀.₁O₁.₅ and InGaP₂(001), with two interfaces", "formula": "Al56Ga30In24O105P40", "method": "A stack is periodic, with two abrupt interfaces on InGaP₂(001), and has no native oxide, interlayer, hydrogen or fixed charge. Both of the channel's faces end in Ga and In. The insulator has just enough extra anions to take the electrons of the faces' cut bonds. The channel is an unstrained, ordered cell of eight atoms, and not a random alloy. The insulator was melted and quenched between the faces by the learned potential PET-MAD, with every mass set to 25 u, under restraints that keep the channel whole, its back bonds free of anions, the anions apart and the film unpolarised. Then r²SCAN relaxed it for up to about eight steps at one k-point, with the channel's inner planes held, and lined up the two sides by the potentials at their atoms. The insulator's edges are medians over 6 cells of the glass alone, which PET-MAD quenched and r²SCAN relaxed. They are from PBE0 with 1/ε∞ of exact exchange, in one snapshot of PET-MAD's zero-point and 300 K vibrations. The channel's edges are HSE06's at r²SCAN's lattice, with the valence edge raised as spin–orbit coupling raises r²SCAN's. The code is our DFT code, but for the channel's lattice and spin–orbit shift and the glass's ε∞, which are VASP's.", "check_against_measurements": {"summary": "This method failed its check, against internal photoemission from one group on 12 channels and photoemission from seven groups on silicon. Between channels, a change in the insulator's conduction edge over the channel's valence edge was 0.68 eV off (root mean square), where 0.5 was allowed and predicting no change gives 0.70. A change of insulator was 0.69 eV off for electrons, against 0.64, and 0.87 for holes, against 0.92. Without silica, both were about twice as far off as predicting no change. Against internal photoemission, the conduction edges of insulators other than silica lay 0.5 eV too low on silicon, on average, and 0.5 eV too high on germanium. Barriers for holes were 0.7 eV too high on average, and Al₂O₃'s and HfO₂'s on silicon 0.9 to 2.3 eV too high. Nine of the alloy channels weren't compared, SiGe among them. The channel's gap, which the barrier for electrons subtracts, is unchecked, as are the density, the permittivity and the bonds.", "properties": {}}, "caveats": ["The potential feels no long-range field, and it sets where the ions near the interface end up, and so the interface's dipole. Melting eight pairs again in r²SCAN moved their mean barriers by up to 0.7 eV, and the standard errors leave that out.", "A stack has a gap if r²SCAN gives it over 0.3 eV at its one k-point. The others are averaged in, and the mean is unsound if they are the majority.", "By our own rule, a cell is partly crystallised if its cations' strongest Bragg peak is over half a perfect crystal's. Glassy ones have 0.15 to 0.4 of it, and some lie between.", "The hybrid's gaps of these glasses can miss those of real films by about 2 eV either way. Silica's is 9.9 eV against a measured 8.9 (Afanas'ev and Stesmans, 2000)."], "this_stack": {"electron_barrier_ev": 1.046, "hole_barrier_ev": 4.011, "r2scan_gap_at_one_k_point_ev": 1.869}, "mean_of_all_stacks": {"electron_barrier_ev": 1.693, "hole_barrier_ev": 3.363, "percent_with_a_gap": 100.0}, "partly_crystallised": false, "strongest_bragg_peak_of_the_cations": 0.238, "mean_atom_of_the_channel_faces": {"bonds_to_insulator_anions": 2.312, "bonds_to_insulator_cations": 0.25, "bonds_along_the_face": 0.0, "share_with_under_four_bonds": 0.0}, "largest_force_left_ev_angstrom": 0.052, "quench_ps": 14.1, "structure_from_learned_potential": {"lattice_angstrom": [[11.355, 0.0, 0.0], [0.0, 11.355, 0.0], [0.0, 0.0, 30.747]], "sites_fractional": [["Ga", 0.9991, 0.9825, 0.4569], ["In", 0.2353, 0.2891, 0.4764], ["Ga", 0.0416, 0.5082, 0.4545], ["In", 0.2621, 0.7627, 0.4632], ["Ga", 0.47, 0.0002, 0.4673], ["In", 0.7595, 0.267, 0.4599], ["Ga", 0.4842, 0.4907, 0.4548], ["In", 0.7377, 0.8037, 0.4937], ["P", 0.13, 0.3692, 0.4086], ["P", 0.3756, 0.1431, 0.4225], ["P", 0.1178, 0.8674, 0.4127], ["P", 0.3913, 0.6379, 0.4124], ["P", 0.6129, 0.3739, 0.4133], ["P", 0.894, 0.1312, 0.4177], ["P", 0.6141, 0.8799, 0.4251], ["P", 0.8868, 0.6343, 0.4238], ["Ga", 0.0035, 0.2505, 0.3676], ["In", 0.255, 0.0086, 0.3721], ["Ga", 0.9943, 0.7424, 0.3706], ["In", 0.2583, 0.508, 0.3674], ["Ga", 0.4952, 0.2469, 0.3703], ["In", 0.7485, 0.9999, 0.373], ["Ga", 0.5109, 0.7574, 0.37], ["In", 0.7591, 0.5108, 0.3726], ["P", 0.1144, 0.125, 0.3231], ["P", 0.3856, 0.375, 0.3231], ["P", 0.1144, 0.625, 0.3231], ["P", 0.3856, 0.875, 0.3231], ["P", 0.6144, 0.125, 0.3231], ["P", 0.8856, 0.375, 0.3231], ["P", 0.6144, 0.625, 0.3231], ["P", 0.8856, 0.875, 0.3231], ["Ga", 0.0, 0.0, 0.277], ["In", 0.25, 0.25, 0.277], ["Ga", 0.0, 0.5, 0.277], ["In", 0.25, 0.75, 0.277], ["Ga", 0.5, 0.0, 0.277], ["In", 0.75, 0.25, 0.277], ["Ga", 0.5, 0.5, 0.277], ["In", 0.75, 0.75, 0.277], ["P", 0.1144, 0.375, 0.2308], ["P", 0.3856, 0.125, 0.2308], ["P", 0.1144, 0.875, 0.2308], ["P", 0.3856, 0.625, 0.2308], ["P", 0.6144, 0.375, 0.2308], ["P", 0.8856, 0.125, 0.2308], ["P", 0.6144, 0.875, 0.2308], ["P", 0.8856, 0.625, 0.2308], ["Ga", 0.0, 0.25, 0.1847], ["In", 0.25, 0.0, 0.1847], ["Ga", 0.0, 0.75, 0.1847], ["In", 0.25, 0.5, 0.1847], ["Ga", 0.5, 0.25, 0.1847], ["In", 0.75, 0.0, 0.1847], ["Ga", 0.5, 0.75, 0.1847], ["In", 0.75, 0.5, 0.1847], ["P", 0.1144, 0.125, 0.1385], ["P", 0.3856, 0.375, 0.1385], ["P", 0.1144, 0.625, 0.1385], ["P", 0.3856, 0.875, 0.1385], ["P", 0.6144, 0.125, 0.1385], ["P", 0.8856, 0.375, 0.1385], ["P", 0.6144, 0.625, 0.1385], ["P", 0.8856, 0.875, 0.1385], ["Ga", 0.0038, 0.9928, 0.0929], ["In", 0.2568, 0.243, 0.0916], ["Ga", 0.0073, 0.5012, 0.0938], ["In", 0.2538, 0.744, 0.0904], ["Ga", 0.5064, 0.9977, 0.0907], ["In", 0.7611, 0.2345, 0.0945], ["Ga", 0.5028, 0.5013, 0.0946], ["In", 0.7475, 0.7514, 0.09], ["P", 0.1283, 0.3848, 0.0485], ["P", 0.3897, 0.1159, 0.0428], ["P", 0.1122, 0.8671, 0.0441], ["P", 0.3999, 0.6239, 0.0447], ["P", 0.6244, 0.3723, 0.0553], ["P", 0.8876, 0.1069, 0.0473], ["P", 0.6221, 0.8816, 0.0407], ["P", 0.8969, 0.6274, 0.046], ["Ga", 0.0201, 0.2352, 0.0144], ["In", 0.2637, 0.9647, 0.9979], ["Ga", 0.9854, 0.7607, 0.9947], ["In", 0.2794, 0.4864, 0.9996], ["Ga", 0.4998, 0.2704, 0.0091], ["In", 0.7618, 0.9985, 0.9866], ["Ga", 0.4896, 0.7674, 0.9959], ["In", 0.7926, 0.4606, 0.0136], ["Al", 0.1686, 0.3349, 0.6851], ["O", 0.1621, 0.4775, 0.7037], ["Ga", 0.9982, 0.916, 0.544], ["O", 0.0709, 0.1526, 0.6162], ["Al", 0.2463, 0.0317, 0.5233], ["Al", 0.2922, 0.934, 0.8892], ["O", 0.0581, 0.6827, 0.9476], ["O", 0.3218, 0.5788, 0.6508], ["Al", 0.0092, 0.264, 0.837], ["O", 0.8021, 0.6574, 0.5313], ["O", 0.5217, 0.726, 0.6621], ["Al", 0.5149, 0.4008, 0.8377], ["O", 0.9649, 0.7481, 0.8642], ["O", 0.255, 0.5425, 0.9352], ["Al", 0.9676, 0.6008, 0.9031], ["O", 0.9649, 0.5161, 0.5678], ["O", 0.0179, 0.898, 0.7945], ["Al", 0.5324, 0.6744, 0.7153], ["Al", 0.901, 0.6626, 0.8207], ["Al", 0.2965, 0.7628, 0.7645], ["O", 0.8038, 0.9277, 0.763], ["O", 0.954, 0.7903, 0.7088], ["O", 0.3238, 0.2928, 0.7026], ["O", 0.0739, 0.232, 0.7059], ["Al", 0.9346, 0.6602, 0.5657], ["O", 0.1243, 0.3659, 0.845], ["O", 0.2556, 0.0087, 0.579], ["Al", 0.9442, 0.2534, 0.6205], ["Al", 0.196, 0.6133, 0.6852], ["Al", 0.6911, 0.6284, 0.9273], ["O", 0.5071, 0.5981, 0.5867], ["O", 0.4121, 0.3758, 0.9751], ["Al", 0.3888, 0.3394, 0.9164], ["O", 0.6682, 0.3973, 0.8171], ["O", 0.4983, 0.5502, 0.8171], ["Al", 0.6267, 0.6311, 0.8276], ["O", 0.9823, 0.2146, 0.8916], ["Al", 0.1793, 0.0785, 0.7966], ["O", 0.3168, 0.7911, 0.6084], ["O", 0.437, 0.107, 0.7469], ["O", 0.8367, 0.191, 0.6606], ["O", 0.8809, 0.3329, 0.8184], ["O", 0.51, 0.933, 0.6101], ["O", 0.6527, 0.1891, 0.785], ["Al", 0.5814, 0.4623, 0.6054], ["O", 0.7281, 0.9079, 0.5631], ["Al", 0.4157, 0.6816, 0.624], ["O", 0.5123, 0.0314, 0.5222], ["O", 0.4025, 0.9315, 0.6819], ["O", 0.8307, 0.4205, 0.4969], ["O", 0.2103, 0.9866, 0.8428], ["O", 0.8849, 0.8639, 0.9663], ["O", 0.5353, 0.3757, 0.8959], ["O", 0.0611, 0.7704, 0.5633], ["Al", 0.9129, 0.0317, 0.7913], ["O", 0.3979, 0.6609, 0.7455], ["O", 0.3971, 0.1824, 0.9282], ["Al", 0.6187, 0.4044, 0.7005], ["O", 0.1564, 0.9145, 0.6429], ["O", 0.6753, 0.4216, 0.5627], ["O", 0.2251, 0.3176, 0.9237], ["Ga", 0.5962, 0.0821, 0.7466], ["Al", 0.5442, 0.1258, 0.9264], ["Al", 0.9501, 0.3952, 0.5354], ["Ga", 0.8419, 0.9083, 0.7047], ["O", 0.3543, 0.1313, 0.6324], ["O", 0.9779, 0.9473, 0.8881], ["O", 0.7606, 0.6908, 0.7998], ["O", 0.3565, 0.6698, 0.515], ["Al", 0.3672, 0.2425, 0.7532], ["Al", 0.3491, 0.9589, 0.6238], ["O", 0.5605, 0.2635, 0.6858], ["O", 0.6802, 0.4564, 0.6511], ["O", 0.9017, 0.8955, 0.4962], ["Al", 0.3472, 0.9866, 0.7304], ["O", 0.5872, 0.133, 0.8732], ["O", 0.9389, 0.9582, 0.5988], ["O", 0.2447, 0.0201, 0.9323], ["O", 0.1405, 0.1612, 0.9855], ["Al", 0.688, 0.8281, 0.7815], ["Al", 0.9225, 0.3228, 0.9279], ["O", 0.256, 0.2198, 0.7928], ["O", 0.1331, 0.5863, 0.8719], ["O", 0.5405, 0.5172, 0.7257], ["O", 0.1535, 0.6069, 0.4815], ["Al", 0.5013, 0.6592, 0.5317], ["O", 0.4491, 0.3862, 0.6219], ["Al", 0.2637, 0.5437, 0.5151], ["Al", 0.3034, 0.4526, 0.6139], ["Al", 0.4166, 0.5172, 0.7693], ["Al", 0.9463, 0.6841, 0.665], ["O", 0.9548, 0.3814, 0.6496], ["O", 0.0922, 0.0107, 0.51], ["O", 0.8777, 0.7274, 0.6145], ["Ga", 0.5702, 0.8922, 0.6662], ["O", 0.5771, 0.9873, 0.9484], ["O", 0.226, 0.3218, 0.6284], ["O", 0.6513, 0.2026, 0.6054], ["Al", 0.5846, 0.8712, 0.9112], ["O", 0.6095, 0.229, 0.9647], ["O", 0.2456, 0.1902, 0.5352], ["O", 0.5668, 0.7938, 0.5284], ["Al", 0.6792, 0.1726, 0.6582], ["O", 0.7601, 0.3711, 0.7223], ["Al", 0.0411, 0.0104, 0.6391], ["Ga", 0.6532, 0.3628, 0.934], ["O", 0.0109, 0.4511, 0.9215], ["O", 0.3532, 0.4345, 0.4874], ["Al", 0.2384, 0.1722, 0.9419], ["Al", 0.8364, 0.4458, 0.6747], ["O", 0.8981, 0.5392, 0.8538], ["O", 0.2098, 0.749, 0.8102], ["O", 0.446, 0.906, 0.8755], ["Al", 0.8709, 0.8276, 0.9078], ["O", 0.3181, 0.9355, 0.4865], ["Al", 0.9404, 0.1658, 0.7053], ["Al", 0.1595, 0.7847, 0.6112], ["O", 0.6027, 0.9769, 0.7984], ["Al", 0.6724, 0.0946, 0.8314], ["O", 0.6789, 0.504, 0.9621], ["Al", 0.7229, 0.2637, 0.5613], ["Al", 0.0518, 0.7815, 0.7541], ["Al", 0.156, 0.4402, 0.8992], ["O", 0.6766, 0.5679, 0.8751], ["O", 0.7428, 0.8783, 0.6582], ["O", 0.3544, 0.8209, 0.9704], ["O", 0.3593, 0.3799, 0.8602], ["O", 0.7886, 0.3549, 0.902], ["O", 0.5725, 0.7724, 0.8204], ["O", 0.7261, 0.8612, 0.8892], ["Al", 0.2284, 0.1717, 0.5961], ["O", 0.9583, 0.0165, 0.6884], ["O", 0.2603, 0.5057, 0.7919], ["O", 0.8136, 0.1027, 0.9363], ["Al", 0.7854, 0.4334, 0.8522], ["O", 0.0204, 0.6474, 0.7851], ["O", 0.3867, 0.8863, 0.7743], ["O", 0.199, 0.8113, 0.892], ["Al", 0.154, 0.6053, 0.8143], ["O", 0.6178, 0.7947, 0.7321], ["O", 0.6984, 0.1954, 0.5134], ["O", 0.8997, 0.3239, 0.9842], ["O", 0.5802, 0.7348, 0.9425], ["O", 0.6392, 0.0456, 0.6919], ["Al", 0.4802, 0.8919, 0.8194], ["O", 0.8393, 0.6695, 0.927], ["O", 0.8235, 0.0701, 0.8387], ["O", 0.8849, 0.2785, 0.5685], ["Al", 0.8985, 0.0787, 0.8916], ["Al", 0.5748, 0.9314, 0.5571], ["O", 0.2486, 0.5083, 0.568], ["O", 0.0366, 0.1294, 0.8097], ["Al", 0.7291, 0.5191, 0.5204], ["Ga", 0.7766, 0.2932, 0.7751], ["O", 0.8653, 0.1526, 0.7542], ["O", 0.0963, 0.674, 0.6464], ["O", 0.4344, 0.359, 0.782], ["Al", 0.1922, 0.678, 0.9187], ["O", 0.2068, 0.0142, 0.7467], ["Al", 0.0837, 0.8707, 0.8517], ["O", 0.1854, 0.7359, 0.7252], ["O", 0.5874, 0.5615, 0.4985], ["Al", 0.8104, 0.8679, 0.6069], ["Al", 0.2615, 0.362, 0.8177], ["O", 0.8675, 0.5823, 0.6918], ["Al", 0.4157, 0.259, 0.656], ["O", 0.0711, 0.3857, 0.5005]]}, "structure_after_r2scan": {"lattice_angstrom": [[11.355, 0.0, 0.0], [0.0, 11.355, 0.0], [0.0, 0.0, 30.747]], "sites_fractional": [["Ga", 0.9917, 0.9826, 0.4555], ["In", 0.2267, 0.2888, 0.4753], ["Ga", 0.0338, 0.5065, 0.4528], ["In", 0.2533, 0.7627, 0.4617], ["Ga", 0.4618, 0.0014, 0.4666], ["In", 0.7527, 0.267, 0.4586], ["Ga", 0.4765, 0.491, 0.4536], ["In", 0.7257, 0.8079, 0.4927], ["P", 0.1257, 0.3692, 0.4075], ["P", 0.3718, 0.1455, 0.422], ["P", 0.111, 0.8678, 0.4115], ["P", 0.3872, 0.6405, 0.4119], ["P", 0.6071, 0.375, 0.4124], ["P", 0.8906, 0.1336, 0.4171], ["P", 0.6077, 0.882, 0.4246], ["P", 0.8823, 0.6344, 0.4237], ["Ga", 0.0017, 0.2497, 0.3668], ["In", 0.2534, 0.0073, 0.3722], ["Ga", 0.9908, 0.74, 0.37], ["In", 0.2572, 0.5072, 0.3673], ["Ga", 0.4932, 0.2457, 0.3697], ["In", 0.747, 0.9991, 0.373], ["Ga", 0.5094, 0.7568, 0.3695], ["In", 0.7574, 0.5097, 0.3725], ["P", 0.1144, 0.125, 0.3231], ["P", 0.3856, 0.375, 0.3231], ["P", 0.1144, 0.625, 0.3231], ["P", 0.3856, 0.875, 0.3231], ["P", 0.6144, 0.125, 0.3231], ["P", 0.8856, 0.375, 0.3231], ["P", 0.6144, 0.625, 0.3231], ["P", 0.8856, 0.875, 0.3231], ["Ga", 0.0, 0.0, 0.277], ["In", 0.25, 0.25, 0.277], ["Ga", 0.0, 0.5, 0.277], ["In", 0.25, 0.75, 0.277], ["Ga", 0.5, 0.0, 0.277], ["In", 0.75, 0.25, 0.277], ["Ga", 0.5, 0.5, 0.277], ["In", 0.75, 0.75, 0.277], ["P", 0.1144, 0.375, 0.2308], ["P", 0.3856, 0.125, 0.2308], ["P", 0.1144, 0.875, 0.2308], ["P", 0.3856, 0.625, 0.2308], ["P", 0.6144, 0.375, 0.2308], ["P", 0.8856, 0.125, 0.2308], ["P", 0.6144, 0.875, 0.2308], ["P", 0.8856, 0.625, 0.2308], ["Ga", 0.0, 0.25, 0.1847], ["In", 0.25, 0.0, 0.1847], ["Ga", 0.0, 0.75, 0.1847], ["In", 0.25, 0.5, 0.1847], ["Ga", 0.5, 0.25, 0.1847], ["In", 0.75, 0.0, 0.1847], ["Ga", 0.5, 0.75, 0.1847], ["In", 0.75, 0.5, 0.1847], ["P", 0.1144, 0.125, 0.1385], ["P", 0.3856, 0.375, 0.1385], ["P", 0.1144, 0.625, 0.1385], ["P", 0.3856, 0.875, 0.1385], ["P", 0.6144, 0.125, 0.1385], ["P", 0.8856, 0.375, 0.1385], ["P", 0.6144, 0.625, 0.1385], ["P", 0.8856, 0.875, 0.1385], ["Ga", 0.0008, 0.9944, 0.0923], ["In", 0.2527, 0.2465, 0.0914], ["Ga", 0.0039, 0.5037, 0.0934], ["In", 0.2503, 0.7469, 0.09], ["Ga", 0.5036, 0.9996, 0.0904], ["In", 0.7574, 0.2378, 0.0943], ["Ga", 0.5006, 0.503, 0.0941], ["In", 0.7448, 0.7539, 0.0898], ["P", 0.1219, 0.3863, 0.0474], ["P", 0.3827, 0.1164, 0.0422], ["P", 0.1049, 0.8658, 0.0424], ["P", 0.3951, 0.6249, 0.0436], ["P", 0.617, 0.3714, 0.0537], ["P", 0.8817, 0.1075, 0.0466], ["P", 0.6168, 0.8824, 0.0395], ["P", 0.8911, 0.6274, 0.0448], ["Ga", 0.0118, 0.2374, 0.0135], ["In", 0.2555, 0.9671, 0.9967], ["Ga", 0.975, 0.7609, 0.9924], ["In", 0.2706, 0.4899, 0.998], ["Ga", 0.4883, 0.2711, 0.0075], ["In", 0.7545, 1.0, 0.9859], ["Ga", 0.4804, 0.7694, 0.9952], ["In", 0.7835, 0.4615, 0.012], ["Al", 0.1536, 0.3333, 0.6834], ["O", 0.1455, 0.476, 0.7015], ["Ga", 0.9873, 0.9178, 0.5422], ["O", 0.0562, 0.1525, 0.6142], ["Al", 0.2385, 0.0309, 0.5219], ["Al", 0.2768, 0.933, 0.8874], ["O", 0.0433, 0.6815, 0.9442], ["O", 0.3052, 0.5764, 0.6485], ["Al", 0.9933, 0.2628, 0.835], ["O", 0.7897, 0.6598, 0.5296], ["O", 0.5045, 0.7233, 0.6604], ["Al", 0.5001, 0.3998, 0.8364], ["O", 0.95, 0.7464, 0.8611], ["O", 0.2406, 0.5409, 0.9326], ["Al", 0.952, 0.5989, 0.9006], ["O", 0.9515, 0.5175, 0.5657], ["O", 0.0003, 0.8975, 0.792], ["Al", 0.5158, 0.6737, 0.7137], ["Al", 0.8834, 0.662, 0.8181], ["Al", 0.2794, 0.7612, 0.7628], ["O", 0.7864, 0.927, 0.7606], ["O", 0.9404, 0.7897, 0.7067], ["O", 0.3081, 0.2911, 0.7006], ["O", 0.0568, 0.2318, 0.7034], ["Al", 0.9221, 0.6617, 0.5637], ["O", 0.1091, 0.3642, 0.8428], ["O", 0.2435, 0.0069, 0.5776], ["Al", 0.9294, 0.2542, 0.6188], ["Al", 0.1796, 0.6114, 0.6829], ["Al", 0.6767, 0.6282, 0.9256], ["O", 0.4932, 0.5968, 0.5852], ["O", 0.3996, 0.3764, 0.9731], ["Al", 0.3745, 0.339, 0.9148], ["O", 0.6525, 0.3962, 0.8152], ["O", 0.4824, 0.5487, 0.8158], ["Al", 0.6097, 0.6315, 0.826], ["O", 0.9663, 0.2131, 0.8891], ["Al", 0.1629, 0.0777, 0.7947], ["O", 0.3019, 0.7899, 0.6071], ["O", 0.4211, 0.1057, 0.7447], ["O", 0.8216, 0.1907, 0.6586], ["O", 0.8653, 0.332, 0.8165], ["O", 0.4967, 0.9319, 0.6093], ["O", 0.6366, 0.1878, 0.7832], ["Al", 0.5663, 0.4604, 0.6035], ["O", 0.7149, 0.9107, 0.5612], ["Al", 0.3998, 0.6793, 0.6221], ["O", 0.4974, 0.0336, 0.5222], ["O", 0.3863, 0.9296, 0.6805], ["O", 0.8175, 0.4221, 0.4955], ["O", 0.1948, 0.9852, 0.8405], ["O", 0.8738, 0.8632, 0.9637], ["O", 0.5206, 0.3786, 0.8945], ["O", 0.0483, 0.771, 0.5614], ["Al", 0.8962, 0.0308, 0.7893], ["O", 0.3829, 0.6607, 0.7447], ["O", 0.384, 0.1825, 0.9269], ["Al", 0.6025, 0.4034, 0.6991], ["O", 0.1402, 0.9138, 0.6414], ["O", 0.6613, 0.421, 0.561], ["O", 0.211, 0.3157, 0.9211], ["Ga", 0.5806, 0.0815, 0.7447], ["Al", 0.5307, 0.1254, 0.9251], ["Al", 0.9375, 0.3959, 0.5335], ["Ga", 0.8277, 0.9072, 0.7028], ["O", 0.3397, 0.1304, 0.6311], ["O", 0.963, 0.9457, 0.885], ["O", 0.7428, 0.6903, 0.7972], ["O", 0.345, 0.6703, 0.5142], ["Al", 0.3522, 0.2414, 0.7513], ["Al", 0.3366, 0.9578, 0.6226], ["O", 0.5453, 0.2624, 0.684], ["O", 0.6631, 0.4552, 0.6495], ["O", 0.8919, 0.8964, 0.4941], ["Al", 0.3303, 0.9857, 0.7286], ["O", 0.5707, 0.1338, 0.8714], ["O", 0.9254, 0.9589, 0.5967], ["O", 0.2309, 0.0195, 0.9302], ["O", 0.1301, 0.1617, 0.9842], ["Al", 0.6706, 0.8277, 0.7787], ["Al", 0.9065, 0.3194, 0.9263], ["O", 0.2407, 0.2184, 0.7906], ["O", 0.1167, 0.5839, 0.8693], ["O", 0.5243, 0.5169, 0.7239], ["O", 0.1461, 0.6053, 0.4786], ["Al", 0.4899, 0.6602, 0.5304], ["O", 0.4338, 0.3843, 0.62], ["Al", 0.2544, 0.5433, 0.513], ["Al", 0.288, 0.4499, 0.6118], ["Al", 0.4008, 0.5167, 0.768], ["Al", 0.9303, 0.6847, 0.6627], ["O", 0.9371, 0.3834, 0.6472], ["O", 0.0841, 0.0096, 0.5082], ["O", 0.8641, 0.7295, 0.6121], ["Ga", 0.5559, 0.8889, 0.6658], ["O", 0.5637, 0.9878, 0.9467], ["O", 0.2106, 0.3202, 0.6268], ["O", 0.637, 0.2024, 0.6033], ["Al", 0.571, 0.8716, 0.9103], ["O", 0.5964, 0.2295, 0.9627], ["O", 0.2354, 0.1893, 0.534], ["O", 0.5532, 0.7956, 0.527], ["Al", 0.6641, 0.1715, 0.6561], ["O", 0.7442, 0.3714, 0.7207], ["Al", 0.0261, 0.0106, 0.6374], ["Ga", 0.6381, 0.3643, 0.9329], ["O", 0.9938, 0.4488, 0.9185], ["O", 0.3442, 0.4348, 0.4852], ["Al", 0.226, 0.1713, 0.9404], ["Al", 0.819, 0.4465, 0.6728], ["O", 0.8814, 0.5386, 0.851], ["O", 0.1843, 0.7492, 0.8066], ["O", 0.431, 0.9045, 0.8736], ["Al", 0.8564, 0.8263, 0.9055], ["O", 0.3092, 0.9363, 0.4842], ["Al", 0.9237, 0.1649, 0.7035], ["Al", 0.1447, 0.7853, 0.6097], ["O", 0.586, 0.9765, 0.7964], ["Al", 0.6558, 0.0936, 0.8299], ["O", 0.6678, 0.5048, 0.9606], ["Al", 0.7095, 0.263, 0.5593], ["Al", 0.0374, 0.7801, 0.7524], ["Al", 0.1399, 0.4376, 0.8974], ["O", 0.661, 0.5681, 0.8731], ["O", 0.7286, 0.8775, 0.6563], ["O", 0.3477, 0.8254, 0.969], ["O", 0.3459, 0.3747, 0.8577], ["O", 0.773, 0.3541, 0.9003], ["O", 0.5535, 0.7706, 0.8163], ["O", 0.7111, 0.8612, 0.8866], ["Al", 0.2146, 0.1699, 0.5944], ["O", 0.9424, 0.0163, 0.6864], ["O", 0.2439, 0.5052, 0.7904], ["O", 0.7999, 0.1022, 0.9342], ["Al", 0.7691, 0.4327, 0.8506], ["O", 0.0013, 0.644, 0.7818], ["O", 0.3685, 0.8853, 0.7727], ["O", 0.1862, 0.8084, 0.889], ["Al", 0.1339, 0.6023, 0.8116], ["O", 0.5994, 0.7979, 0.7288], ["O", 0.689, 0.1933, 0.5114], ["O", 0.8893, 0.3229, 0.9826], ["O", 0.5679, 0.735, 0.9409], ["O", 0.6234, 0.0457, 0.6899], ["Al", 0.4637, 0.8916, 0.8175], ["O", 0.8248, 0.669, 0.9242], ["O", 0.8071, 0.0694, 0.8366], ["O", 0.8714, 0.2795, 0.5666], ["Al", 0.8836, 0.0767, 0.8894], ["Al", 0.5609, 0.9324, 0.5562], ["O", 0.2363, 0.5028, 0.5653], ["O", 0.0204, 0.1292, 0.8071], ["Al", 0.7173, 0.5206, 0.5194], ["Ga", 0.76, 0.2926, 0.7736], ["O", 0.8483, 0.1516, 0.7522], ["O", 0.0806, 0.6734, 0.6442], ["O", 0.4181, 0.3589, 0.7795], ["Al", 0.1767, 0.6749, 0.9156], ["O", 0.1899, 0.0141, 0.7445], ["Al", 0.0689, 0.8682, 0.8488], ["O", 0.1705, 0.7332, 0.7227], ["O", 0.577, 0.5635, 0.4973], ["Al", 0.7963, 0.87, 0.6051], ["Al", 0.2463, 0.3605, 0.8157], ["O", 0.8475, 0.5846, 0.6885], ["Al", 0.4008, 0.2579, 0.6544], ["O", 0.0574, 0.3838, 0.4984]]}, "definitions": "The barrier for holes is the channel's valence edge less the insulator's, and that for electrons is the insulator's conduction edge less the channel's. By our own rule, the glass's valence edge passes over one filled level for every 20 anions, which in oxides usually puts it 0.2 to 0.7 eV under the highest, and with nitrogen can put it further. Its conduction edge passes over up to as many empty levels that are spread over fewer than ten atoms.", "run_times": ["r²SCAN and HSE06 on the channel's crystal in our DFT code (8 atoms): 85 s on 16 vCPUs (Intel Xeon).", "melt, quench and vibrations of the glass with PET-MAD, 6 runs (125 atoms): 2,882 to 3,469 s each on 4 vCPUs (AMD EPYC).", "r²SCAN relaxation of the glass in our DFT code, 6 runs (125 atoms): 82 to 259 s each on 16 vCPUs (AMD EPYC).", "levels of the glass in our DFT code, once with HSE06 and twice with dielectric-dependent PBE0, 6 runs (125 atoms): 186 to 327 s each on 16 vCPUs (AMD EPYC).", "melt and quench of the insulator on the channel with PET-MAD, 10 runs (255 atoms): 590 to 1,757 s each on 16 vCPUs (AMD EPYC, Intel Xeon).", "r²SCAN relaxation of the stack in our DFT code, 10 runs (255 atoms): 200 to 694 s each on 16 vCPUs (AMD EPYC, Intel Xeon)."]}